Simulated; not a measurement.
{"formula": "Ca6MgAl", "space_group": "I4/mmm", "property": "optical response and colour of a metal", "method": {"name": "r²SCAN", "program": "dft", "known_error": "In our tests on 21 metals, its reflectance near 633 nm missed the measured one by 4 percentage points in the median, but by 19 to 28 in copper, TiN and AuAl₂, and in an earlier test by 38 in VN."}, "notes": ["The spectrum is that of independent particles, without local fields or spin–orbit coupling. The free electrons' damping isn't calculated, but taken as 0.1 eV. The transitions between bands are smeared by 0.1 eV, and their lifetimes, which would smooth peaks and dips, are left out.", "A reflectance is a flat surface's at normal incidence, and the colour is that of its mirror reflection in daylight. They and ε are means over polarisations. The film is free-standing and has that mean ε, and the sunlight is AM1.5G. The sphere is far smaller than the wavelength, and a value for a range is a mean over photon energy.", "The lowest plasmon is taken as the first energy at which ε₁ rises through zero with an ε₂ under 2, or under 5 if that zero is sharp. The strongest peak of energy loss can lie far higher."], "values": {"unscreened_plasma_energy_of_free_electrons_eV": 3.65, "least_unscreened_plasma_energy_over_polarisations_eV": 3.3, "polarisation_of_plasmon_and_onset": "along c", "lowest_plasmon_eV": 4.79, "interband_onset_eV": null, "width_of_clear_window_above_plasmon_eV": 0.0, "reflectance_percent": {"450 nm": 49, "550 nm": 59, "633 nm": 72, "650 nm": 73}, "permittivity_at_633_nm": {"ε1": -7.9, "ε2": 5.0}, "interband_ε2": {"0.5 eV": 64, "0.75 eV": 33, "1 eV": 26, "1.25 eV": 21, "1.5 eV": 9.5, "2 eV": 4.7, "3 eV": 4.7, "5 eV": 2.4}, "plasmonic_quality_−ε1/ε2_at_633_nm": 1.6, "colour_CIELAB": {"L*": 82, "a*": 5, "b*": 11, "C*": 12}, "sunlight_absorbed_by_an_opaque_piece_percent": 31, "daylight_through_a_10_nm_film_percent": 56, "width_of_hyperbolic_range_eV": 0.0, "absorption_of_a_small_sphere_in_water_um2_per_um3": {"400 to 700 nm": 48, "700 to 1350 nm": 5.4}, "mean_interband_ε2_from_800_to_2500_nm": 28}, "structure": {"cell": {"a": 5.429, "c": 19.225}, "sites": [["Ca", "4e", 0, 0, 0.2492], ["Ca", "8g", 0, 0.5, 0.0992], ["Mg", "2a", 0, 0, 0], ["Al", "2b", 0, 0, 0.5]], "relaxed_in": "r²SCAN", "starting_structure": "a calculated one from the Alexandria database"}, "ground_state": {"method": "r²SCAN", "program": "dft", "energy_above_hull_meV_per_atom": 36, "magnetic_order": "none"}, "notes_on_the_results": {"notes": ["The free electrons' plasma energy is 3.65 eV (3.3 across c and 4.2 along c). The plasmon is given for light polarised along c, where the crystal conducts best. With the transitions between bands, the lowest plasmon lies at 4.79 eV, where that polarisation's ε₁ rises through zero and ε₂, with the free electrons' part, is 1.9. By axis, the lowest plasmons are: none under 8 eV across c and 4.79 eV along c.", "Up to 8 eV, the mean ε₂ of the transitions between bands has a local peak of 3.3 at 5.7 eV. For light polarised along c, the ε₂ of the transitions between bands is already over 1 at 0.3 eV, the lowest energy that is looked at, so no onset is given. It is over 1 at the plasmon, so no clear window, in which it would stay under 1, opens there.", "At 633 nm, depending on the polarisation, it reflects 72% across c and 70% along c, a contrast of 2 points.", "Between 0.5 and 5 eV, a small sphere of it in water absorbs with its most prominent peak at 3.83 eV, where its cross-section for each volume is 124 μm² per μm³ and ε is −2.5 + 2.4i for the polarisation that absorbs most. The sphere's plasmon needs ε₁ near −3.5 and a small ε₂.", "From 4.79 eV to 5.47 eV, ε₁ is negative for one polarisation and positive for another. But to count as hyperbolic it has to be larger in size than ε₂ in both, and no such range is 0.05 eV wide. Within that stretch it comes nearest at 5.08 eV, where ε is −0.44 + 2.4i across c and 0.47 + 2.6i along c."]}, "run_times": {"this_property": ["r²SCAN single point with independent-particle optics (8 atoms, 243 k-points, 144 bands, k·p interpolation between the k-points): 89 s on 4 vCPUs (AMD EPYC)."]}}